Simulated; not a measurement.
{"formula": "CsScTeSe", "space_group": "R3m", "property": "spin–orbit splittings at the band edges", "method": {"name": "r²SCAN with spin–orbit coupling", "program": "dft", "known_error": "In our tests on 11 semiconductors with no atom heavier than tellurium, r²SCAN's split-off energies were typically 5% under the measured ones (in Carrier and Wei, arXiv:cond-mat/0403409), while its gaps are usually too narrow, and its spin splittings have had only one test against measurement (Sakano et al., arXiv:1205.3005)."}, "notes": ["The bands, and so the gap, were made self-consistent with spin–orbit coupling, with no atom moved.", "Coordinates of k are in the reciprocal axes of the conventional cell.", "The remaining notes are on the crystal's structure and ground state.", "Without spin–orbit coupling, a narrow gap in r²SCAN+rVV10 of a compound of Sb, Te, Hg or Tl can be too wide as well as too narrow.", "With spin–orbit coupling a gap in r²SCAN+rVV10 is usually too narrow, so it needn't be nearer the real one than the gap without."], "caution": "Some of these results are doubtful; see the notes after them.", "structure": {"cell": {"a": 4.148, "c": 25.701}, "sites": [["Cs", "3a", 0, 0, 0], ["Sc", "3a", 0, 0, 0.1778], ["Te", "3a", 0, 0, 0.7785], ["Se", "3a", 0, 0, 0.5653]], "relaxed_in": "r²SCAN+rVV10", "starting_structure": "a calculated one from the Alexandria database"}, "values": {"r²SCAN_gap_without_the_coupling_eV": 1.18, "r²SCAN_gap_with_the_coupling_eV": 0.94, "valence_top_at": "near k = (0, 0, 1.17)", "conduction_bottom_at": "zone-boundary point k = (0, 0.5, 1)", "valence_spin_splitting_meV": 1, "valence_spin_splitting_coefficient_α_eV_Å": "under 0.05", "conduction_spin_splitting_meV": 0, "conduction_spin_splitting_coefficient_α_eV_Å": "under 0.05"}, "ground_state": {"method": "r²SCAN+rVV10", "program": "dft", "energy_above_hull_meV_per_atom": 20, "magnetic_order": "none"}, "notes_on_the_results": {"notes": ["Without the coupling, the valence edge at Γ has three levels within 627 meV. With it, the second pair of levels there lies 315 meV lower than the first, and the third 1.06 eV lower. The closest fit to one threefold level has a split-off energy of 696 meV. That doesn't count as a value, since levels so far apart may be unrelated, and fit by chance.", "Without the coupling, the conduction edge isn't a threefold level that lies clear of the other bands, so it gets no split-off energy.", "Spins at the valence edge: the band's two branches lie within 1 meV of each other. Near the zone-boundary point k = (0, 0, 1.5) they have no splitting that is linear in k, or one with a coefficient under 0.05 eV Å.", "Spins at the conduction edge: the band's two branches lie within 1 meV of each other. Near the zone-boundary point k = (0, 0.5, 1) they have no splitting that is linear in k, or one with a coefficient under 0.05 eV Å. The fit gives about 0.030, which is too small to be resolved here."]}, "run_times": {"this_property": ["r²SCAN single point, 2 runs (4 atoms): 8 s (392 k-points) and 10 s (100 k-points) on 4 vCPUs (Intel Xeon).", "r²SCAN single point with band energies, 2 runs (4 atoms, 100 k-points): 5 s (bands at 8 k-points) and 8 s (bands at 50 k-points) on 4 vCPUs (Intel Xeon).", "r²SCAN+SOC single point with band energies (4 atoms, 100 k-points, with a search for the band edges over many further k-points): 23 s on 16 vCPUs (Intel Xeon).", "Together these used 8.2 vCPU-minutes."]}}